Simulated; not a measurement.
{"material": "amorphous C₅₉H₃₂Si₉ at 2.151 g/cm³", "family": "covalent amorphous films", "design": {"base": "C", "second": "H", "second_percent": 32, "third": "Si", "third_percent": 9, "fourth": null, "fourth_percent": 0, "packing": 84}, "nominal_atomic_percent": {"C": 59.0, "H": 32.0, "Si": 9.0}, "method": "Learned potentials (NEPs) cooled 6 melts of about 131 atoms (starting temperature 4000 K) at 8.8 to 140 K/ps, at the design's density. Of several coolings of each, the amorphous one of lowest energy was annealed by the learned potential PET-MAD. The amorphous ones were 6 from NEP89. r²SCAN+rVV10 then relaxed each glass's atoms at 0 K. Springs hindered gas molecules from forming while it was hot, and where there is Si they also hinder any O from bonding to C or H. The density is an input. So fast a quench leaves far more dangling bonds than a real film has, and the composition may really crystallise or unmix. VASP then calculated the cells in r²SCAN+rVV10 at one k-point, without spin. A cell counts as relaxed if no force is over 0.15 eV/Å. A learned potential proposes how the ions follow a strain or a field, and directions in which it slides are pinned. That can leave one cell's modulus a fifth too high. The moduli are Voigt's averages, an upper bound. Neighbours are counted within 0.4 Å of the sum of their covalent radii but not across four-membered rings, and their means are over the atoms other than hydrogen. The mean bond length averages each kind of bond's median, and leaves out bonds to hydrogen. The formation energy is from the elements' crystals and molecules, whose runs had their own cutoff and k-meshes, with no correction. The electrons' responses are plain r²SCAN's. The spectrum is of independent electrons on a finer mesh, with the empty bands raised by HSE06's shift. The index is at 633 nm, from ε∞ in a finite field, with that spectrum's dispersion. A defect's absorption can pull a cell's index below √ε∞.", "check_against_measurements": {"summary": "Against measurements on deposited films, at their measured densities, this method's mean error, and its root-mean-square error in a change, were: Young's modulus 15% high and 31% (9 cases, and 4 with no value); index 31% high and 76% (10 cases, and 7 with no value); dielectric constant κ 4% low and 23% (13 cases, and 1 with no value). Over amorphous materials of all sorts, they were 1% high and 2% for 50 bond lengths, and 1% high and 13% for 53 coordination numbers. The index did no better than predicting no change. No formation energy or thermal conductivity was compared.", "properties": {"Young's modulus": {"bar": "missed, with an error in a change of 31%, against a bar of 22% and 143% for predicting no change", "least_change_taken_as_resolved": "37%"}, "dielectric constant κ": {"bar": "missed, with an error in a change of 23%, against a bar of 15% and 40% for predicting no change", "least_change_taken_as_resolved": "27%"}, "mean bond length": {"bar": "missed, with an error in a change of 2.7% among films, against a bar of 2% and 22% for predicting no change", "least_change_taken_as_resolved": "4%"}, "mean coordination number": {"bar": "missed, with an error in a change of 13% (15% among films), against a bar of 10% and 69% for predicting no change", "least_change_taken_as_resolved": "17%"}}, "failed": {"refractive index": "an error in a change of 76%, against a bar of 3.5% and 18% for predicting no change"}}, "caution": "Some of these results are doubtful; see the notes after them.", "density_g_per_cm3": {"mean": 2.151, "standard_error": 0.0, "cells": 6}, "youngs_modulus_gpa": {"mean": 170.078, "standard_error": 4.432, "cells": 6}, "mean_coordination": {"mean": 3.516, "standard_error": 0.02, "cells": 6}, "mean_bond_length_angstrom": {"mean": 1.618, "standard_error": 0.005, "cells": 6}, "formation_energy_ev_per_atom": {"mean": 0.247, "standard_error": 0.008, "cells": 6}, "pressure_gpa": {"mean": 6.302, "standard_error": 0.343, "cells": 6}, "reuss_lower_bound_on_youngs_modulus_gpa": 146.561, "neighbours": {"C": {"C": {"number": 2.504, "median_distance_angstrom": 1.474}, "H": {"number": 0.53, "median_distance_angstrom": 1.091}, "Si": {"number": 0.403, "median_distance_angstrom": 1.889}}, "H": {"C": {"number": 0.976, "median_distance_angstrom": 1.091}, "Si": {"number": 0.028, "median_distance_angstrom": 1.477}}, "Si": {"C": {"number": 2.634, "median_distance_angstrom": 1.889}, "H": {"number": 0.099, "median_distance_angstrom": 1.477}, "Si": {"number": 1.296, "median_distance_angstrom": 2.333}}}, "notes_on_the_results": {"remarks": ["Cell 1 gave no response to a field. Its ε∞ was very uneven or far too large, as a level in the gap can make it, and is left out.", "Cell 2 gave no response to a field. The electrons didn't reach self-consistency.", "Cell 3 gave no response to a field. The electrons didn't reach self-consistency.", "Cell 4 gave no response to a field. Its gap in r²SCAN is under 0.25 eV, which is too narrow for a finite field.", "The cells together hold free molecules, which a real film might lose: 1 C2H6.", "HSE06's highest filled and lowest empty levels at Γ, which may be a defect's, lie 0.71, 0.33, 0.69, 0.38 eV apart in the cells. It puts the six levels on each side of the gap 0.55 eV further apart, on average, than r²SCAN does."]}, "run_times": ["melt and quenches on learned NEPs in LAMMPS, and an anneal on PET-MAD-S 1.6, 6 runs (130 to 132 atoms): 8,474 to 9,779 s each on 4 vCPUs (AMD EPYC).", "r²SCAN+rVV10 relaxation in VASP, 6 runs (130 to 132 atoms): 401 to 1,259 s each on 16 vCPUs (AMD EPYC, Intel Xeon).", "r²SCAN response to a field in VASP (131 atoms): 1,426 s on 16 vCPUs (AMD EPYC).", "r²SCAN+rVV10 force constants in VASP (131 atoms): 632 s on 16 vCPUs (AMD EPYC).", "r²SCAN+rVV10 elastic constants in VASP, 6 runs (130 to 132 atoms): 602 to 1,091 s each on 16 vCPUs (AMD EPYC, Intel Xeon).", "HSE06 levels in VASP, 4 runs (130 to 132 atoms): 76 to 136 s each on 16 vCPUs (AMD EPYC, Intel Xeon).", "r²SCAN optical spectrum in VASP, 4 runs (130 to 132 atoms): 364 to 419 s each on 16 vCPUs (AMD EPYC).", "r²SCAN response to a field in VASP, with no result, 3 runs: 76 to 4,719 s each on 16 vCPUs (AMD EPYC)."]}